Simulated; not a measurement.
{"material": "amorphous SiO₂ on monolayer WSe₂", "family": "amorphous insulators on monolayer channels", "design": {"channel": "WSe2", "host": "Si", "guest": null, "share": 0.3, "nitrogen": 0}, "what": "one periodic stack of amorphous SiO₂ and monolayer WSe₂, with two interfaces", "formula": "W12H8O96Se24Si46", "method": "A stack is periodic, with one perfect trigonal prismatic sheet of 12 formula units between the two faces of a film of the insulator. The film was melted and quenched alone by the learned potential PET-MAD, with every mass set to 25 u, and four hydrogens on each face, which extra anions balance (two H₂O in an oxide). Restraints kept it within 21 Å, the anions apart, and each hydrogen on an anion near its face. That potential, with D3's dispersion, laid the sheet on the film and set the stack's height. Then r²SCAN+rVV10 relaxed its atoms for up to about eight steps at Γ, and r²SCAN at one other k-point lined up the sheet and the film's middle by the potentials at their atoms. The insulator's edges are medians over 6 cells of the glass alone, which PET-MAD quenched and r²SCAN relaxed. They are from PBE0 with 1/ε∞ of exact exchange, in one snapshot of PET-MAD's zero-point and 300 K vibrations. The sheet is cut from the 2H crystal, as r²SCAN+rVV10 relaxes that. Its edges are the free sheet's in HSE06, each moved as spin–orbit coupling moves r²SCAN's. The code is our DFT code, but for the crystal, the spin–orbit shifts and the glass's ε∞, which are VASP's.", "check_against_measurements": {"summary": "This method failed its check, against 20 barriers for holes by photoemission on MoS₂ and WS₂ of one or more layers. A change of insulator was 1.31 eV off (root mean square), where 0.5 was allowed and predicting no change gives 1.28. The values were 1.0 eV off, and the worst, one each of TiO₂ and ZnO, 2.5 eV. Three changes of channel on silica were 0.95 eV off, against 0.57. Six conduction edges by internal photoemission were from 0.4 eV too low to 1.4 eV too high. These figures are from before hydrogen was tethered to the anions in the melt. The channel's gap, which the barrier for electrons subtracts, is unchecked, as are the density, the permittivity and the bonds.", "properties": {}}, "caveats": ["The barriers rest on the dipoles of the film's faces, which the potential and the assumed amount of hydrogen set, and the standard errors leave that out. The potential feels no long-range field, and nothing keeps a film unpolarised. So a stack's barriers are for the film's middle, between faces whose own can differ by 2 eV. An insulator that is grown on a sheet may meet it quite differently, and its screening of the sheet's gap isn't included.", "A stack has a gap if r²SCAN gives it over 0.3 eV at its one k-point. The others are averaged in, and the mean is unsound if they are the majority.", "By our own rule, a cell is partly crystallised if its cations' strongest Bragg peak is over half a perfect crystal's. Glassy ones have 0.15 to 0.4 of it, and some lie between.", "The hybrid's gaps of these glasses can miss those of real films by about 2 eV either way. Silica's is 9.9 eV against a measured 8.9 (Afanas'ev and Stesmans, 2000).", "The quick quench leaves defects in some films, such as molecules of water, or silicon with under four anions."], "against_photoemission": "In this design's estimate for four sheets, against channels of more than one layer, the insulator's conduction edge over the channel's valence edge is 0.70 eV below one group's measured value.", "this_stack": {"electron_barrier_ev": 2.508, "hole_barrier_ev": 5.559, "r2scan_gap_at_one_k_point_ev": 2.269}, "mean_of_all_stacks": {"electron_barrier_ev": 2.394, "hole_barrier_ev": 5.673, "percent_with_a_gap": 93.75}, "partly_crystallised": false, "strongest_bragg_peak_of_the_cations": 0.184, "closest_pair_across_without_hydrogen": {"atoms": "Se–Si", "angstrom": 2.67}, "hydrogens_on_no_anion": 0, "quench_ps": 14.1, "structure_from_learned_potential": {"lattice_angstrom": [[11.424, 0.0, 0.0], [-5.712, 9.894, 0.0], [0.0, 0.0, 28.076]], "sites_fractional": [["W", 0.1513, 0.6558, 0.0559], ["Se", 0.8174, 0.3211, 0.9977], ["Se", 0.8173, 0.3214, 0.116], ["W", 0.3173, 0.9873, 0.0562], ["Se", 0.9838, 0.6539, 0.9968], ["Se", 0.9849, 0.655, 0.1156], ["W", 0.1503, 0.1532, 0.0573], ["Se", 0.817, 0.8205, 0.997], ["Se", 0.8177, 0.821, 0.1158], ["W", 0.3172, 0.4882, 0.0572], ["Se", 0.9848, 0.1547, 0.9977], ["Se", 0.9831, 0.1536, 0.1156], ["W", 0.4841, 0.8219, 0.0563], ["Se", 0.1513, 0.4878, 0.9975], ["Se", 0.1511, 0.4903, 0.1153], ["W", 0.4841, 0.3202, 0.0577], ["Se", 0.1507, 0.9882, 0.9971], ["Se", 0.1501, 0.9857, 0.1156], ["W", 0.6511, 0.6544, 0.0568], ["Se", 0.317, 0.3199, 0.9994], ["Se", 0.317, 0.3212, 0.1166], ["W", 0.8167, 0.987, 0.0565], ["Se", 0.4842, 0.6541, 0.9977], ["Se", 0.4843, 0.6556, 0.1161], ["W", 0.65, 0.1538, 0.057], ["Se", 0.318, 0.8218, 0.9965], ["Se", 0.3172, 0.8211, 0.1152], ["W", 0.8173, 0.4882, 0.0568], ["Se", 0.4846, 0.1552, 0.9975], ["Se", 0.4825, 0.1521, 0.1163], ["W", 0.9837, 0.8206, 0.0562], ["Se", 0.6499, 0.4867, 0.9979], ["Se", 0.651, 0.4879, 0.1165], ["W", 0.9842, 0.3217, 0.0567], ["Se", 0.6509, 0.9886, 0.9972], ["Se", 0.6504, 0.9872, 0.1159], ["Si", 0.1585, 0.9538, 0.6706], ["O", 0.9107, 0.1849, 0.2856], ["O", 0.4545, 0.0064, 0.4581], ["O", 0.9536, 0.3161, 0.366], ["O", 0.6106, 0.7012, 0.4919], ["Si", 0.0072, 0.0955, 0.4695], ["O", 0.4647, 0.9434, 0.6316], ["O", 0.1949, 0.8642, 0.4748], ["Si", 0.6377, 0.029, 0.8283], ["O", 0.2568, 0.5134, 0.6907], ["Si", 0.533, 0.6821, 0.5431], ["Si", 0.1047, 0.4381, 0.3534], ["O", 0.3063, 0.4525, 0.9023], ["O", 0.7427, 0.0978, 0.7842], ["Si", 0.4026, 0.086, 0.2301], ["O", 0.569, 0.5592, 0.4111], ["O", 0.4457, 0.9283, 0.7288], ["O", 0.0578, 0.5418, 0.7227], ["O", 0.0525, 0.6011, 0.5175], ["O", 0.0632, 0.7877, 0.3644], ["O", 0.8329, 0.4795, 0.7637], ["O", 0.86, 0.9967, 0.447], ["O", 0.0449, 0.7961, 0.6773], ["O", 0.7084, 0.4553, 0.4487], ["Si", 0.3076, 0.5172, 0.4817], ["O", 0.6424, 0.8141, 0.4047], ["Si", 0.9396, 0.6703, 0.6443], ["O", 0.509, 0.8811, 0.8139], ["O", 0.4527, 0.0439, 0.5518], ["O", 0.9472, 0.7865, 0.4476], ["O", 0.6519, 0.014, 0.5037], ["O", 0.2111, 0.6525, 0.8902], ["O", 0.1158, 0.5821, 0.3635], ["O", 0.0995, 0.188, 0.4259], ["Si", 0.4583, 0.4717, 0.773], ["O", 0.6119, 0.1968, 0.7478], ["O", 0.3945, 0.159, 0.7922], ["O", 0.2945, 0.6824, 0.7649], ["Si", 0.6902, 0.738, 0.7823], ["O", 0.68, 0.2335, 0.4111], ["O", 0.2321, 0.788, 0.3032], ["Si", 0.331, 0.794, 0.2608], ["Si", 0.0946, 0.7129, 0.5582], ["O", 0.7883, 0.1016, 0.5784], ["O", 0.3757, 0.5684, 0.5343], ["Si", 0.1544, 0.0771, 0.2708], ["Si", 0.5469, 0.0721, 0.5049], ["O", 0.7359, 0.0268, 0.8702], ["Si", 0.0134, 0.4487, 0.5066], ["O", 0.4549, 0.7787, 0.2816], ["O", 0.0773, 0.2438, 0.6987], ["O", 0.2713, 0.7376, 0.6759], ["Si", 0.5538, 0.2122, 0.7993], ["O", 0.0527, 0.3441, 0.212], ["O", 0.6124, 0.6499, 0.5844], ["O", 0.2556, 0.8014, 0.5679], ["Si", 0.8392, 0.1901, 0.335], ["Si", 0.3573, 0.9438, 0.5936], ["Si", 0.1096, 0.1839, 0.6495], ["Si", 0.557, 0.6802, 0.4371], ["O", 0.0404, 0.2015, 0.603], ["O", 0.3171, 0.3791, 0.747], ["Si", 0.7952, 0.9376, 0.3956], ["O", 0.6303, 0.3928, 0.359], ["O", 0.3184, 0.3877, 0.4632], ["O", 0.4652, 0.1435, 0.3483], ["Si", 0.0772, 0.0806, 0.8422], ["O", 0.962, 0.9838, 0.8835], ["O", 0.5717, 0.4443, 0.7477], ["Si", 0.7291, 0.1581, 0.7332], ["Si", 0.3262, 0.1386, 0.3648], ["Si", 0.8412, 0.9807, 0.8495], ["O", 0.2161, 0.4207, 0.3826], ["O", 0.0787, 0.0319, 0.6555], ["O", 0.8089, 0.6308, 0.3767], ["Si", 0.2602, 0.0156, 0.7791], ["Si", 0.4303, 0.8521, 0.6781], ["O", 0.7358, 0.8339, 0.8285], ["O", 0.2725, 0.3016, 0.6526], ["O", 0.9828, 0.1746, 0.5118], ["O", 0.5735, 0.1232, 0.8407], ["Si", 0.6998, 0.9595, 0.5494], ["Si", 0.9439, 0.2087, 0.5634], ["O", 0.1495, 0.2152, 0.2632], ["O", 0.4291, 0.4254, 0.8276], ["O", 0.7151, 0.2167, 0.3229], ["O", 0.9578, 0.0881, 0.8121], ["Si", 0.3082, 0.9334, 0.4343], ["O", 0.296, 0.8244, 0.3947], ["O", 0.5282, 0.7885, 0.6832], ["Si", 0.0597, 0.2886, 0.2642], ["O", 0.3985, 0.6381, 0.4434], ["O", 0.7572, 0.6436, 0.7941], ["Si", 0.2445, 0.3177, 0.4134], ["Si", 0.9319, 0.7757, 0.3902], ["O", 0.7606, 0.8733, 0.644], ["O", 0.0793, 0.0175, 0.4917], ["O", 0.534, 0.2198, 0.2284], ["Si", 0.0594, 0.8685, 0.4884], ["Si", 0.2163, 0.6158, 0.7143], ["O", 0.7141, 0.0406, 0.6963], ["O", 0.7975, 0.889, 0.5545], ["Si", 0.624, 0.2479, 0.3593], ["O", 0.0285, 0.804, 0.5412], ["O", 0.637, 0.3657, 0.8212], ["Si", 0.8969, 0.4593, 0.7157], ["O", 0.1487, 0.4659, 0.4815], ["O", 0.7422, 0.8353, 0.736], ["Si", 0.1753, 0.7425, 0.3565], ["O", 0.8462, 0.7147, 0.6157], ["O", 0.1955, 0.2203, 0.8629], ["O", 0.893, 0.8872, 0.3703], ["O", 0.2715, 0.0394, 0.4099], ["Si", 0.69, 0.8871, 0.6912], ["O", 0.007, 0.9451, 0.2655], ["O", 0.2545, 0.0707, 0.2306], ["O", 0.5511, 0.827, 0.5618], ["Si", 0.6752, 0.5084, 0.3996], ["O", 0.846, 0.2995, 0.7103], ["Si", 0.7047, 0.4872, 0.7812], ["O", 0.5282, 0.636, 0.7749], ["O", 0.024, 0.6364, 0.6067], ["O", 0.23, 0.0066, 0.7225], ["Si", 0.3421, 0.3496, 0.8738], ["O", 0.1379, 0.0052, 0.811], ["O", 0.7864, 0.047, 0.3618], ["O", 0.9729, 0.3616, 0.5558], ["O", 0.8552, 0.5312, 0.6744], ["O", 0.3884, 0.9398, 0.2337], ["O", 0.2199, 0.079, 0.3218], ["O", 0.2824, 0.8927, 0.7978], ["O", 0.4358, 0.3063, 0.9042], ["O", 0.2513, 0.6805, 0.2203], ["O", 0.2643, 0.9831, 0.6271], ["O", 0.3396, 0.2794, 0.3822], ["O", 0.6354, 0.2355, 0.5013], ["Si", 0.7577, 0.7806, 0.5997], ["O", 0.1296, 0.4251, 0.2967], ["O", 0.8883, 0.3802, 0.4696], ["Si", 0.7311, 0.3282, 0.4585], ["Si", 0.3833, 0.8427, 0.7778], ["Si", 0.2364, 0.3662, 0.6989], ["H", 0.0217, 0.2796, 0.1861], ["H", 0.4924, 0.8193, 0.312], ["H", 0.9517, 0.9183, 0.2939], ["H", 0.2034, 0.5872, 0.2302], ["H", 0.2275, 0.5803, 0.8815], ["H", 0.1986, 0.6879, 0.8608], ["H", 0.3788, 0.5248, 0.92], ["H", 0.5181, 0.3258, 0.8879]]}, "structure_after_r2scan": {"lattice_angstrom": [[11.424, 0.0, 0.0], [-5.712, 9.894, 0.0], [0.0, 0.0, 28.076]], "sites_fractional": [["W", 0.0889, 0.6223, 0.0616], ["Se", 0.7539, 0.2866, 0.0038], ["Se", 0.7574, 0.2884, 0.1233], ["W", 0.2529, 0.9518, 0.0629], ["Se", 0.9198, 0.6201, 0.0031], ["Se", 0.923, 0.6217, 0.1221], ["W", 0.0891, 0.1204, 0.0632], ["Se", 0.7542, 0.787, 0.0034], ["Se", 0.7557, 0.7873, 0.1227], ["W", 0.2551, 0.4537, 0.0627], ["Se", 0.9217, 0.1204, 0.0036], ["Se", 0.9211, 0.1201, 0.1216], ["W", 0.4213, 0.7882, 0.063], ["Se", 0.0889, 0.454, 0.0026], ["Se", 0.0897, 0.4583, 0.1208], ["W", 0.4216, 0.288, 0.0645], ["Se", 0.0884, 0.9543, 0.0031], ["Se", 0.0871, 0.9528, 0.1226], ["W", 0.5892, 0.6204, 0.0635], ["Se", 0.256, 0.2862, 0.0042], ["Se", 0.2537, 0.288, 0.1233], ["W", 0.7538, 0.9529, 0.063], ["Se", 0.4232, 0.6214, 0.0041], ["Se", 0.4213, 0.6207, 0.1224], ["W", 0.59, 0.1204, 0.0642], ["Se", 0.2561, 0.7888, 0.0025], ["Se", 0.2532, 0.7858, 0.1221], ["W", 0.7548, 0.4533, 0.0635], ["Se", 0.4227, 0.1215, 0.0051], ["Se", 0.4195, 0.1165, 0.1229], ["W", 0.9215, 0.7878, 0.0626], ["Se", 0.5878, 0.4528, 0.0045], ["Se", 0.5897, 0.4548, 0.1237], ["W", 0.922, 0.2886, 0.0626], ["Se", 0.5884, 0.9551, 0.0037], ["Se", 0.5881, 0.9521, 0.1232], ["Si", 0.1719, 0.9594, 0.6685], ["O", 0.9306, 0.1825, 0.2895], ["O", 0.4724, 0.0199, 0.4559], ["O", 0.9703, 0.3321, 0.3647], ["O", 0.6268, 0.7071, 0.4905], ["Si", 0.0262, 0.1047, 0.4687], ["O", 0.4781, 0.9501, 0.6308], ["O", 0.2156, 0.8752, 0.4732], ["Si", 0.647, 0.0336, 0.8265], ["O", 0.2639, 0.5148, 0.6892], ["Si", 0.5481, 0.6892, 0.5413], ["Si", 0.1217, 0.4498, 0.3499], ["O", 0.3071, 0.4555, 0.9014], ["O", 0.7523, 0.1042, 0.7823], ["Si", 0.4276, 0.104, 0.2178], ["O", 0.5851, 0.5651, 0.4096], ["O", 0.4555, 0.9298, 0.728], ["O", 0.0665, 0.5469, 0.7194], ["O", 0.0712, 0.6099, 0.5154], ["O", 0.081, 0.7973, 0.362], ["O", 0.8404, 0.4862, 0.7598], ["O", 0.8768, 0.0021, 0.4487], ["O", 0.0585, 0.8013, 0.6751], ["O", 0.7282, 0.4662, 0.4468], ["Si", 0.324, 0.5233, 0.4793], ["O", 0.662, 0.8217, 0.4044], ["Si", 0.9536, 0.6766, 0.6417], ["O", 0.5209, 0.8853, 0.8118], ["O", 0.4688, 0.0516, 0.5504], ["O", 0.9681, 0.7964, 0.4459], ["O", 0.6675, 0.0231, 0.5018], ["O", 0.2782, 0.6946, 0.871], ["O", 0.1393, 0.5969, 0.3584], ["O", 0.113, 0.1961, 0.424], ["Si", 0.4657, 0.476, 0.7746], ["O", 0.6206, 0.201, 0.7456], ["O", 0.4044, 0.1658, 0.79], ["O", 0.3033, 0.6855, 0.7623], ["Si", 0.6978, 0.742, 0.7818], ["O", 0.6984, 0.2437, 0.4096], ["O", 0.2562, 0.8104, 0.3004], ["Si", 0.3664, 0.8251, 0.2604], ["Si", 0.1122, 0.7212, 0.5562], ["O", 0.8044, 0.1103, 0.5762], ["O", 0.3917, 0.5742, 0.532], ["Si", 0.1817, 0.0901, 0.2655], ["Si", 0.5631, 0.0823, 0.5032], ["O", 0.7463, 0.0328, 0.8681], ["Si", 0.0309, 0.4568, 0.505], ["O", 0.5008, 0.8424, 0.2867], ["O", 0.0869, 0.245, 0.699], ["O", 0.2828, 0.7411, 0.6732], ["Si", 0.5631, 0.2166, 0.7974], ["O", 0.0442, 0.3233, 0.2113], ["O", 0.6267, 0.6585, 0.5833], ["O", 0.2731, 0.8082, 0.5662], ["Si", 0.8571, 0.199, 0.3362], ["Si", 0.373, 0.951, 0.5921], ["Si", 0.1218, 0.1889, 0.6495], ["Si", 0.574, 0.6865, 0.4355], ["O", 0.0547, 0.2109, 0.6033], ["O", 0.3229, 0.3852, 0.7489], ["Si", 0.8138, 0.9472, 0.3966], ["O", 0.6512, 0.403, 0.3571], ["O", 0.3341, 0.3943, 0.4598], ["O", 0.4839, 0.1524, 0.3481], ["Si", 0.0853, 0.0859, 0.8387], ["O", 0.973, 0.9904, 0.8807], ["O", 0.5766, 0.448, 0.7473], ["Si", 0.7379, 0.1628, 0.7313], ["Si", 0.3415, 0.1443, 0.3611], ["Si", 0.8504, 0.9855, 0.8478], ["O", 0.2309, 0.4295, 0.3799], ["O", 0.0912, 0.0366, 0.6531], ["O", 0.8262, 0.6438, 0.3753], ["Si", 0.2712, 0.0216, 0.777], ["Si", 0.4413, 0.8562, 0.6771], ["O", 0.7445, 0.8374, 0.8278], ["O", 0.2844, 0.3055, 0.6541], ["O", 0.0049, 0.185, 0.5115], ["O", 0.5808, 0.1262, 0.8385], ["Si", 0.7153, 0.9678, 0.5473], ["Si", 0.9611, 0.2177, 0.5624], ["O", 0.1724, 0.227, 0.2647], ["O", 0.4416, 0.4302, 0.8293], ["O", 0.7323, 0.2224, 0.3219], ["O", 0.9637, 0.0894, 0.8087], ["Si", 0.3262, 0.9445, 0.4317], ["O", 0.315, 0.8357, 0.3925], ["O", 0.5395, 0.7923, 0.6808], ["Si", 0.0728, 0.2885, 0.2639], ["O", 0.4156, 0.6455, 0.4416], ["O", 0.7655, 0.6478, 0.7923], ["Si", 0.2582, 0.3247, 0.4099], ["Si", 0.9517, 0.7878, 0.3883], ["O", 0.7744, 0.8795, 0.6432], ["O", 0.1014, 0.0288, 0.4901], ["O", 0.5638, 0.2315, 0.2251], ["Si", 0.0799, 0.879, 0.4865], ["Si", 0.2258, 0.62, 0.7121], ["O", 0.7245, 0.045, 0.6948], ["O", 0.8125, 0.8974, 0.5533], ["Si", 0.6423, 0.2569, 0.3576], ["O", 0.0477, 0.8136, 0.5392], ["O", 0.6492, 0.3698, 0.819], ["Si", 0.9058, 0.4643, 0.7126], ["O", 0.1653, 0.4723, 0.4797], ["O", 0.7498, 0.8387, 0.7351], ["Si", 0.1971, 0.7577, 0.3527], ["O", 0.8621, 0.7233, 0.613], ["O", 0.2016, 0.2283, 0.8577], ["O", 0.9137, 0.9015, 0.3704], ["O", 0.2853, 0.0472, 0.4071], ["Si", 0.7005, 0.8916, 0.6899], ["O", 0.0363, 0.9574, 0.256], ["O", 0.2833, 0.098, 0.224], ["O", 0.5661, 0.835, 0.5593], ["Si", 0.6942, 0.5184, 0.3976], ["O", 0.8541, 0.3041, 0.7077], ["Si", 0.7124, 0.4913, 0.7793], ["O", 0.5356, 0.6403, 0.7751], ["O", 0.0392, 0.6437, 0.6043], ["O", 0.2435, 0.0133, 0.72], ["Si", 0.3453, 0.3534, 0.8741], ["O", 0.1468, 0.011, 0.8076], ["O", 0.8026, 0.0604, 0.3662], ["O", 0.9904, 0.3707, 0.5545], ["O", 0.866, 0.5363, 0.6707], ["O", 0.3998, 0.9522, 0.2259], ["O", 0.2411, 0.081, 0.3168], ["O", 0.2929, 0.8993, 0.7958], ["O", 0.4258, 0.301, 0.9075], ["O", 0.3049, 0.6928, 0.2267], ["O", 0.277, 0.9888, 0.6246], ["O", 0.3498, 0.2839, 0.3779], ["O", 0.6524, 0.2457, 0.4999], ["Si", 0.7725, 0.7891, 0.5984], ["O", 0.1423, 0.4309, 0.2934], ["O", 0.9053, 0.3881, 0.4684], ["Si", 0.7486, 0.3378, 0.4569], ["Si", 0.3909, 0.8439, 0.7776], ["Si", 0.2455, 0.3695, 0.6999], ["H", 0.9826, 0.2473, 0.1919], ["H", 0.5374, 0.9031, 0.3132], ["H", 0.9684, 0.9318, 0.2803], ["H", 0.2555, 0.6059, 0.242], ["H", 0.2717, 0.6077, 0.8758], ["H", 0.1884, 0.6793, 0.8766], ["H", 0.3677, 0.5137, 0.9259], ["H", 0.5128, 0.3196, 0.896]]}, "definitions": "The barrier for holes is the channel's valence edge less the insulator's, and that for electrons is the insulator's conduction edge less the channel's. By our own rule, the glass's valence edge passes over one filled level for every 20 anions, which in oxides usually puts it 0.2 to 0.7 eV under the highest, and with nitrogen can put it further. Its conduction edge passes over up to as many empty levels that are spread over fewer than ten atoms.", "run_times": ["r²SCAN and HSE06 on the channel in our DFT code, 2 runs (3 to 12 atoms): 24 to 45 s each on 16 vCPUs (AMD EPYC, Intel Xeon).", "melt, quench and vibrations of the glass with PET-MAD, 6 runs (117 atoms): 2,438 to 2,602 s each on 4 vCPUs (AMD EPYC).", "r²SCAN relaxation of the glass in our DFT code, 6 runs (117 atoms): 114 to 294 s each on 16 vCPUs (AMD EPYC, Intel Xeon).", "levels of the glass in our DFT code, once with HSE06 and twice with dielectric-dependent PBE0, 6 runs (117 atoms): 205 to 374 s each on 16 vCPUs (AMD EPYC, Intel Xeon).", "melt and quench of the film with PET-MAD, 16 runs (150 atoms): 1,723 to 2,804 s each on 4 vCPUs (AMD EPYC).", "relaxation of the sheet on the film with PET-MAD and D3, 16 runs (186 atoms): 330 to 785 s each on 4 vCPUs (AMD EPYC).", "r²SCAN+rVV10 relaxation of the stack in our DFT code, 16 runs (186 atoms): 70 to 357 s each on 16 vCPUs (AMD EPYC, Intel Xeon)."]}